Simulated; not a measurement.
{"series": "Sharp joins of Rh and TiN", "what_changes": "their faces or their orientation, and with those the strains of the match", "about": "These values are gathered from the members' own records, and the series may have further members that aren't given here. A pair of members is compared in the methods that have both. The methods disagree on it if two put it in opposite orders, each by more than any stated margin, and it's otherwise too close to tell if one is within that margin. Signs are counted likewise. A percentage is null where the mean size is within the margin. Agreement between methods doesn't show that they're right.", "quantities": [{"quantity": "the specific resistance at 300 K, in fΩ m²", "methods_and_checks": ["Landauer transmission at zero bias between perfect leads, by plane-wave DFT, with every method on one structure. The value is 1/G − (1/G₁ + 1/G₂)/2, where G₁ and G₂ are the ballistic conductances of the two leads alone. This method missed its lab check. On sharp joins of 27 pairs of elemental metals, the main method differed from the resistances measured in cold, mostly sputtered multilayers by a factor of 1.8 on average, with 16 too high, and several off by over threefold. A magnet counted by a quarter of the sum of its two spins' resistances. Without the 4 pairs that mix most in those samples the mean factor was 1.6. Where two pairs' measurements differ by over 75%, it ordered them rightly 83% of the time. Through a layer of h-BN it was many orders of magnitude under the one measurement, whose transferred sheet may not have been in clean contact. We found no usable measurement for a conducting liner, a residue or a compound's join."], "members": [{"member": "N-terminated TiN(111) | Rh(111)", "note": "7:9 cells of TiN:Rh, with their closest rows of metal atoms 19° apart and strains of up to 0.9%. Other forms, in r²SCAN: 1.22 (0.02 J/m² higher).", "r²SCAN": 1.44, "PBEsol": 1.28, "LAK": 1.54}, {"member": "Ti-terminated TiN(111) | Rh(111)", "note": "7:9 cells of TiN:Rh, with their closest rows of metal atoms 19° apart and strains of up to 0.9%. Other forms, in r²SCAN: 0.815 (0.00 J/m² higher).", "r²SCAN": 0.815, "PBEsol": 0.788, "LAK": 0.839}, {"member": "TiN(001) | Rh(111)", "note": "11:16 cells of TiN:Rh, with their closest rows of metal atoms 4° apart and strains of up to 1.2%.", "r²SCAN": 1.68, "PBEsol": 1.56, "LAK": 1.73}], "agreement": {"margin": 0.02, "all methods": {"on_each_member's_sign": {"agree": 3, "disagree": 0}, "on_each_pair's_order": {"agree": 3, "disagree": 0}}, "PBEsol against r²SCAN": {"on_each_member's_sign": {"agree": 3, "disagree": 0}, "on_each_pair's_order": {"agree": 3, "disagree": 0}, "mean_difference": -0.102, "mean_absolute_difference_as_percent_of_the_mean_size": 7.8, "mean_absolute_difference_in_changes_between_members_as_percent_of_their_mean_size": 15.4}, "LAK against r²SCAN": {"on_each_member's_sign": {"agree": 3, "disagree": 0}, "on_each_pair's_order": {"agree": 3, "disagree": 0}, "mean_difference": 0.058, "mean_absolute_difference_as_percent_of_the_mean_size": 4.4, "mean_absolute_difference_in_changes_between_members_as_percent_of_their_mean_size": 8.8}}}, {"quantity": "the work of adhesion (the least, where several interfaces were parted), in J/m²", "methods_and_checks": ["Plane-wave DFT, at 0 K, with the other methods as single points. Works of adhesion missed our lab check, on 12 similar pairs, nearly all with Cu. Clean cells at 0 K differed from the measurements, most of which were made hot, by 99% of their size on average (10 too high)."], "members": [{"member": "N-terminated TiN(111) | Rh(111)", "note": "7:9 cells of TiN:Rh, with their closest rows of metal atoms 19° apart and strains of up to 0.9%.", "r²SCAN": 2.03, "PBEsol": 2.48, "RPBE": 1.25}, {"member": "Ti-terminated TiN(111) | Rh(111)", "note": "7:9 cells of TiN:Rh, with their closest rows of metal atoms 19° apart and strains of up to 0.9%.", "r²SCAN": 5.55, "PBEsol": 5.68, "RPBE": 4.73}, {"member": "TiN(001) | Rh(111)", "note": "11:16 cells of TiN:Rh, with their closest rows of metal atoms 4° apart and strains of up to 1.2%.", "r²SCAN": 2.13, "PBEsol": 2.2, "RPBE": 1.38}], "agreement": {"margin": 0.05, "all methods": {"on_each_member's_sign": {"agree": 3, "disagree": 0}, "on_each_pair's_order": {"agree": 2, "disagree": 1}}, "PBEsol against r²SCAN": {"on_each_member's_sign": {"agree": 3, "disagree": 0}, "on_each_pair's_order": {"agree": 2, "disagree": 1}, "mean_difference": 0.217, "mean_absolute_difference_as_percent_of_the_mean_size": 6.7, "mean_absolute_difference_in_changes_between_members_as_percent_of_their_mean_size": 10.8}, "RPBE against r²SCAN": {"on_each_member's_sign": {"agree": 3, "disagree": 0}, "on_each_pair's_order": {"agree": 3, "disagree": 0}, "mean_difference": -0.783, "mean_absolute_difference_as_percent_of_the_mean_size": 24.2, "mean_absolute_difference_in_changes_between_members_as_percent_of_their_mean_size": 2.0}}}]}